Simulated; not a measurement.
{"series": "A molecule parts over two of the surface's atoms (the etchant: HCl; the surface: hydroxylated monoclinic HfO₂(-111), with 2.3 terminal OH and 2.3 bridging OH per nm²; the atoms to which its halves are drawn: Hf and OH)", "what_changes": "the proton's relay", "about": "These values are gathered from the members' own records, and the series may have further members that aren't given here. A pair of members is compared in the methods that have both. The methods disagree on it if two put it in opposite orders, each by more than any stated margin, and it's otherwise too close to tell if one is within that margin. Signs are counted likewise. A percentage is null where the mean size is within the margin. Agreement between methods doesn't show that they're right.", "quantities": [{"quantity": "the adsorption energy, in eV", "methods_and_checks": ["Plane-wave PAW DFT on slabs in the DFT code, with no zero-point terms. A learned potential proposed the structures, r²SCAN+rVV10 converged them, and any other method is a single point on those. This sort of step hasn't been checked against measurements. Where 17 saddles from the same search were set against experiments, mostly for small molecules on silicon and metals, r²SCAN+rVV10's energy from the gas was off by 0.38 eV on average (70% of their mean size), and too low in 16. RPBE has no dispersion term, so can put a state that dispersion binds, as it does a large adsorbed molecule, far too high. The methods' agreement is therefore also counted without it."], "members": [{"member": "H₂O", "note": "Its own record lists a doubt.", "HSE06-D3(BJ)": -1.72, "rev-vdW-DF2": -1.57, "RPBE": -0.69, "ωB97M-V": -1.71}, {"member": "none", "note": "Its own record lists a doubt.", "r²SCAN+rVV10": -0.61, "HSE06-D3(BJ)": -0.6, "rev-vdW-DF2": -0.51, "RPBE": 0.01, "ωB97M-V": -0.59}]}, {"quantity": "the reaction energy, in eV", "methods_and_checks": ["Plane-wave PAW DFT on slabs in the DFT code, with no zero-point terms. A learned potential proposed the structures, r²SCAN+rVV10 converged them, and any other method is a single point on those. This sort of step hasn't been checked against measurements. Where 17 saddles from the same search were set against experiments, mostly for small molecules on silicon and metals, r²SCAN+rVV10's energy from the gas was off by 0.38 eV on average (70% of their mean size), and too low in 16. RPBE has no dispersion term, so can put a state that dispersion binds, as it does a large adsorbed molecule, far too high. The methods' agreement is therefore also counted without it. A relay comes back unchanged, so it can't change this energy. Any differences here only show which forms of the surface and the product each case's search found."], "members": [{"member": "H₂O", "note": "Its own record lists a doubt. It's to the lowest product found, which is at another bond or site than the path. The path's own is -0.14 eV in r²SCAN+rVV10. The lowest product also has Hf92–O121, Hf106–O122, Hf108–O121 and Hf108–O123 formed, and Hf97–O121 parted, which its energy includes. ", "r²SCAN+rVV10": -0.55, "HSE06-D3(BJ)": -0.55, "rev-vdW-DF2": -0.43, "RPBE": -0.23, "ωB97M-V": -0.7}, {"member": "none", "note": "Its own record lists a doubt. It's to the lowest product found, which is at another bond or site than the path. The path's own is +1.64 eV in r²SCAN+rVV10. The lowest product also has Hf92–O121, Hf106–O122, Hf108–O121 and Hf108–O123 formed, and Hf97–O121 parted, which its energy includes. ", "r²SCAN+rVV10": -0.55, "HSE06-D3(BJ)": -0.55, "rev-vdW-DF2": -0.43, "RPBE": -0.23, "ωB97M-V": -0.7}], "agreement": {"margin": 0.03, "all methods but RPBE": {"on_each_member's_sign": {"agree": 2, "disagree": 0}, "on_each_pair's_order": {"agree": 0, "disagree": 0, "too_close_to_tell": 1}}, "all methods": {"on_each_member's_sign": {"agree": 2, "disagree": 0}, "on_each_pair's_order": {"agree": 0, "disagree": 0, "too_close_to_tell": 1}}, "HSE06-D3(BJ) against r²SCAN+rVV10": {"on_each_member's_sign": {"agree": 2, "disagree": 0}, "on_each_pair's_order": {"agree": 0, "disagree": 0, "too_close_to_tell": 1}, "mean_difference": 0.0, "mean_absolute_difference_as_percent_of_the_mean_size": 0.0, "mean_absolute_difference_in_changes_between_members_as_percent_of_their_mean_size": null}, "rev-vdW-DF2 against r²SCAN+rVV10": {"on_each_member's_sign": {"agree": 2, "disagree": 0}, "on_each_pair's_order": {"agree": 0, "disagree": 0, "too_close_to_tell": 1}, "mean_difference": 0.12, "mean_absolute_difference_as_percent_of_the_mean_size": 21.8, "mean_absolute_difference_in_changes_between_members_as_percent_of_their_mean_size": null}, "ωB97M-V against r²SCAN+rVV10": {"on_each_member's_sign": {"agree": 2, "disagree": 0}, "on_each_pair's_order": {"agree": 0, "disagree": 0, "too_close_to_tell": 1}, "mean_difference": -0.15, "mean_absolute_difference_as_percent_of_the_mean_size": 27.3, "mean_absolute_difference_in_changes_between_members_as_percent_of_their_mean_size": null}, "RPBE against r²SCAN+rVV10": {"on_each_member's_sign": {"agree": 2, "disagree": 0}, "on_each_pair's_order": {"agree": 0, "disagree": 0, "too_close_to_tell": 1}, "mean_difference": 0.32, "mean_absolute_difference_as_percent_of_the_mean_size": 58.2, "mean_absolute_difference_in_changes_between_members_as_percent_of_their_mean_size": null}}}]}